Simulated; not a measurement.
{"formula": "BiInO3", "space_group": "Pna2_1", "property": "point defect", "of": {"defect": "F on O's site", "site": ["O", "4a", 0.1671, 0.163, 0.2254]}, "method": {"name": "r²SCAN supercell at one k-point, searched from several starting structures in PBEsol, corrected for its size, and set against HSE06's band edges", "program": "VASP 6.6.1, with our DFT code for the band edges and the permittivity, and pydefect 0.10.1 for the correction", "known_error": "Twenty donors' levels were 0.15 eV from measured ones on average, but the seven deeper than 0.1 eV were 0.4 off and the worst 1.4; formation energies were 0.5 eV off for Schottky and Frenkel pairs, nearly all in halides, and a like calculation of neutral oxygen vacancies was 0.8 eV off."}, "notes": ["Charges from +1 to −1 were calculated, in a supercell of 80 atoms whose images lie 11.2 Å apart. There, at one mean-value k-point, away from Γ, VASP relaxed twelve defect structures with PBEsol, and then, with r²SCAN, the best at each charge that the defect held. A relaxation stops, often at its first step in the second functional, once it is predicted to gain under 4 meV more in the first or 8 meV in the second, and that gain is counted. One that runs out of steps may have up to 50 meV left. The size correction (after Kumagai and Oba) uses a static permittivity of 18 to 79 by axis. Of three sites it is on the one that is lowest at a charge of +1, by 0.07 and 0.10 eV in PBEsol. Its other charges were started only there, and on another site its levels may differ.", "The remaining notes are on the crystal's structure and ground state.", "With spin–orbit coupling a gap in r²SCAN is usually too narrow, so it needn't be nearer the real one than the gap without."], "caution": "Some of these results are doubtful; see the notes after them.", "structure": {"cell": {"a": 5.965, "b": 5.624, "c": 8.436}, "sites": [["Bi", "4a", 0.062, 0.0049, 0], ["In", "4a", 0.0023, 0.5023, 0.2208], ["O", "4a", 0.0457, 0.611, 0.4619], ["O", "4a", 0.1671, 0.163, 0.2254], ["O", "4a", 0.2045, 0.197, 0.6427]], "relaxed_in": "r²SCAN", "starting_structure": "a calculated one from the Materials Project"}, "values": {"host_band_gap_eV": 4.18, "stable_charges": [1, 0, -1], "transition_levels": [{"charges": "+1/0", "above_valence_band_eV": 3.27, "below_conduction_band_eV": 0.9, "kind": "electron localised at the defect"}, {"charges": "0/-1", "above_valence_band_eV": null, "below_conduction_band_eV": null}], "formation_energy_with_fermi_level_at_valence_band_top_eV": {"+1": -1.76, "0": 1.51, "-1": 4.84}, "formation_energy_with_fermi_level_in_mid_gap_eV": 0.33, "growth_for_these_energies": {"favours_the_defect": "most", "chemical_potentials_from_elements_at_0_K_eV": {"F": -3.69, "O": -2.14}, "in_equilibrium_with": ["the phases into which the crystal would decompose, in its place", "elemental Bi", "solid In₂O₃ from the Materials Project", "solid BiOF from the Materials Project"]}, "unpaired_electrons": {"+1": 0, "0": 1, "-1": 0}, "capture_of_a_carrier": {"charge_before": 0, "captures": "hole", "zero_phonon_line_eV": 3.27, "relaxation_energy_eV": 1.28, "mean_phonon_energy_meV": 40, "huang_rhys_factor": 32.3, "classical_barrier_to_nonradiative_capture_eV": 0.78, "emission_peak_if_radiative_eV": 2.0, "emission_width_at_300_K_eV": 0.66}}, "ground_state": {"method": "r²SCAN", "program": "our DFT code", "energy_above_hull_meV_per_atom": 29, "magnetic_order": "none"}, "notes_on_the_results": {"notes": ["Aligned by the mean electrostatic potential, HSE06's valence-band top lies 0.54 eV below r²SCAN's, and its conduction-band bottom 0.18 eV above r²SCAN's, whose gap is 3.45 eV with the supercell's settings. These values leave out spin–orbit coupling, which narrows the ground state's gap by 0.41 eV. Unless it is said below, a deep level stays put while those edges move, so its depth changes by that edge's shift.", "At the level (+1/0) the electron is localised on a single Bi (one with 5 O neighbours). Its energy is taken from the orbital that it fills, in the distorted cell with that orbital empty, since r²SCAN would spread it out, and moves with the conduction-band bottom from r²SCAN to HSE06. The level (0/−1) isn't settled, since if the localised electron comes out too deep, it comes out too near the conduction band. The crossing (+1/−1) doesn't depend on that, and lies 3.30 eV above the valence-band top.", "At a charge of +1, it has 2 In at 2.21 to 2.26 Å and 1 Bi at 2.69 Å, where O had 2 In at 2.15 to 2.21 Å and 1 Bi at 2.19 Å. At a charge of −1, it has 2 In at 2.14 to 2.47 Å and 2 Bi at 2.47 to 2.66 Å, where O had 2 In at 2.15 to 2.21 Å and 2 Bi at 2.19 to 2.85 Å (of which 1 Bi is now 3.20 Å away), and lies 1.2 Å off the site. At a charge of 0 the defect has the localised electron. 58% of its orbital is on one Bi, with 7% on one O nearby. The Bi's 5 bonds to O, of 2.25 to 2.58 Å, change by between −0.11 and +0.37 Å. The Bi moves 0.27 Å relative to those neighbours. Farther out, one F at 2.69 Å moves most, by 0.47 Å.", "These energies put the crystal 29 meV per atom above its competing phases of other formulas, which is within the functional's error, so it is taken as level with them, which narrows the chemical potentials' range or fixes them.", "At a charge of 0 the defect can capture a hole from the valence-band top, which frees 3.27 eV. The atoms then move, by 5.0 amu^½ Å in mass-weighted distance, and give 1.28 eV to phonons, so the emission peaks at 2.00 eV. Of that relaxation, 0.31 eV is the correction for the cell's size, mostly for the ions' polarisation beyond it. The motion and its forces are only those within the cell. By the forces that set off that motion, the phonons' mean energy is 40 meV, and so the Huang–Rhys factor is 32. That makes the band 0.53 eV wide at half its height in the cold, and 0.66 eV at 300 K. The two states' parabolas cross 0.78 eV up, which is the classical barrier to capture without light. Any error in HSE06's gap passes into these energies. Stiff modes rule the phonons' mean energy, so the Huang–Rhys factor is a lower bound. The hole is taken from its band's edge, though by this method it first traps itself in this crystal, by 0.46 eV, which would lower the zero-phonon line by as much. In our tests in GaN, this method's emission peaks were 0.15 to 0.9 eV too low.", "By this method an electron also traps itself in the perfect crystal, by 0.51 eV, so no more than the rest of its depth binds it to the defect.", "These numbers aren't settled, and are only for information. Counted from the valence-band top, the runs put the level (0/−1) at 3.33 eV.", "F₂ and O₂ are taken as no richer than at 1000 K and 1 bar, and all else is at 0 K. With the Fermi level less than 1.76 eV above the valence-band top its energy is below zero, so it would form until it had pushed the Fermi level back.", "The charge 0 is stable by only 0.03 eV, which is within this method's error, so it may not be stable at all. Only the nearest neighbours are listed, so longer bonds may be left out. In such a compound of Bi, HSE06's gap may be too wide as well as too narrow, and the levels' depths err with it. The edges' error also passes into the formation energies of charged states, and of those with a shallow or localised carrier.", "The remaining notes are on the crystal's structure and ground state.", "Without spin–orbit coupling, a wide gap in r²SCAN of an oxide of Bi is typically within about 10% of the measured edge of absorption."]}, "run_times": {"this_property": ["Our DFT code, r²SCAN single point (20 atoms, 36 k-points): 16 s on 4 vCPUs (AMD EPYC).", "Our DFT code, HSE06 single point with band energies (20 atoms, 24 k-points, bands at 7 k-points): 2.0 min on 16 vCPUs (AMD EPYC).", "Our DFT code, r²SCAN single point with band energies (20 atoms, 64 k-points, bands at 4 k-points): 19 s on 4 vCPUs (AMD EPYC).", "Our DFT code, r²SCAN DFPT Γ-point phonons, permittivity and Born charges with their ground state (20 atoms, 36 k-points, further k-points of its own for the field's response): 62 s on 16 vCPUs (AMD EPYC).", "pydefect, finite-size charge corrections, 20 runs: 2 to 3 s each on 4 vCPUs (AMD EPYC), summing to 44 s.", "Its runs, timed or not, include those on the perfect crystal, and any on an element, but not those behind its hull of competing phases."]}}